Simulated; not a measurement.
{"formula": "FeIr2Pt", "space_group": "P2/m", "property": "electric field gradients and quadrupole couplings", "method": {"name": "r²SCAN", "program": "dft", "known_error": "These runs use the DFT code's usual PAW data, as the ground state did."}, "notes": ["The gradients are for atoms at rest. Vzz is the tensor's principal value of largest size. A coupling is the size of eQVzz/h, for the isotope's tabulated quadrupole moment Q (Stone, IAEA, INDC(NDS)-0833, 2021). A site's number counts its element's sites in the structure's order.", "Spin–orbit coupling is left out, which can move the gradients at and beside Ir and Pt. In our tests it moved some heavy elements' by next to nothing, and Bi's in Bi₂Se₃ by over half.", "We haven't compared a gradient at Pt with measurement, so the known error doesn't cover it.", "The remaining notes are on the crystal's structure and ground state.", "r²SCAN puts the magnetic metals Cr, Fe and Co too low in energy beside many of their compounds, so one that has been made can seem unstable, most of all where that element is among its competing phases.", "r²SCAN can give a metal moments that are too large, or that the real one lacks, and can choose the wrong order."], "caution": "Some of these results are doubtful; see the notes after them.", "structure": {"cell": {"a": 4.7, "b": 2.72, "c": 4.666, "beta": 109.2}, "sites": [["Fe", "1a", 0, 0, 0], ["Ir", "1f", 0, 0.5, 0.5], ["Ir", "1g", 0.5, 0, 0.5], ["Pt", "1e", 0.5, 0.5, 0]], "relaxed_in": "r²SCAN", "starting_structure": "a calculated one from the Alexandria database"}, "values": {"sites": {"Fe": {"Vzz_1e21_V_per_m2": 2.72, "asymmetry": 0.13}, "Ir1": {"Vzz_1e21_V_per_m2": 5.63, "asymmetry": 0.94, "Vzz_axis": "at 46° to its shortest bond (to Fe)", "isotope": "191Ir", "quadrupole_coupling_size_MHz": 111, "highest_NQR_line_MHz": 63.1}, "Ir2": {"Vzz_1e21_V_per_m2": -5.73, "asymmetry": 0.87, "isotope": "191Ir", "quadrupole_coupling_size_MHz": 113, "highest_NQR_line_MHz": 63.2}, "Pt": {"Vzz_1e21_V_per_m2": 5.89, "asymmetry": 0.88}}}, "ground_state": {"method": "r²SCAN", "program": "dft", "energy_above_hull_meV_per_atom": 51, "magnetic_order": "antiferromagnetic"}, "notes_on_the_results": {"notes": ["At Ir1, a coarser mesh of k-points changes the gradient by 12%.", "At Ir2, a coarser mesh of k-points changes the gradient by 20%.", "By Löwdin's projections in the DFT code, Ir1's d orbitals hold 8.01 electrons, and dxy + dx²−y² − (dxz + dyz)/2 − dz² is −0.01, with z along the axis of Vzz; Ir2's d orbitals hold 7.95 electrons, and dxy + dx²−y² − (dxz + dyz)/2 − dz² is +0.01, with z along the axis of Vzz. These counts move charge from anions to cations, so they compare only between sites with like neighbours, and to about 0.03 electron. A positive imbalance makes Vzz more positive, but uneven p orbitals, which aren't counted, often outweigh it.", "The gradient at Pt is what is left of large parts that cancel.", "The gradient at Ir1 and Ir2 is less sure than the known error says.", "At Fe and Pt, a coarser mesh of k-points may change the gradient by up to a quarter, or by 0.04 × 10²¹ V/m² where it is small.", "The gradients are those of the magnetic state, whose order, uneven filling of the orbitals or slight distortion can give a site a gradient or an asymmetry that the structure's symmetry forbids. Where it makes a site's atoms differ, the largest is given. Vzz runs from −5.73 to −4.98 at Ir2 and from −5.47 to +5.89 at Pt. An NQR line leaves out the hyperfine field of that order, which would split it.", "Where the asymmetry is near 1, Vzz's sign and axis say little.", "The remaining notes are on the crystal's structure and ground state.", "In its magnetic order, a distortion shifts atoms by up to 0.02 Å, which is averaged out in the structure that is given."]}, "run_times": {"this_property": ["r²SCAN single point with electric field gradients (16 atoms, 816 k-points, spin-polarised): 1.9 min on 16 vCPUs (Intel Xeon).", "r²SCAN single point with electric field gradients on a coarser k-mesh as a check (16 atoms, 378 k-points, spin-polarised): 3.4 min on 16 vCPUs (Intel Xeon).", "r²SCAN single point (16 atoms, 864 k-points, spin-polarised): 4.2 min on 16 vCPUs (Intel Xeon).", "Together these used 2.5 vCPU-hours."]}}